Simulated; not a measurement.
{"formula": "TlP2IO8", "space_group": "C2/m", "property": "refractive index and optical absorption", "method": {"name": "r²SCAN with spin–orbit coupling, by independent particles, with the shift that would give HSE06's gap without the coupling, and without excitons, local fields or phonons", "program": "dft", "known_error": "In our tests it missed 15 measured gaps of compounds of Tl, Pb or Bi by 0.4 eV on average, mostly too low, and eight refractive indices were 4% too high."}, "notes": ["Each transition is smeared by 0.1 eV, which limits how well an onset is placed.", "In our tests on five halides of Tl or Pb, HSE06's gap with the coupling was 0.4 to 1.0 eV narrower than the measured one.", "The remaining notes are on the crystal's structure and ground state.", "The gap in r²SCAN is typically 20 to 30% too narrow, by our tests.", "With spin–orbit coupling a gap in r²SCAN is usually too narrow, so it needn't be nearer the real one than the gap without."], "structure": {"cell": {"a": 8.256, "b": 5.337, "c": 8.535, "beta": 95.27}, "sites": [["Tl", "2a", 0, 0, 0], ["P", "4i", 0.3735, 0, 0.6998], ["I", "2c", 0, 0, 0.5], ["O", "4i", 0.2486, 0, 0.55], ["O", "4i", 0.308, 0, 0.8552], ["O", "8j", 0.0156, 0.2643, 0.3201]], "relaxed_in": "r²SCAN", "starting_structure": "a calculated one from the Alexandria database"}, "values": {"refractive_index_at_long_wavelengths": 2.0, "electronic_permittivity": 4.02, "refractive_index_at_589_nm": 2.1, "refractive_index_at_589_nm_by_polarisation": {"at 31° from a": 2.01, "along b": 2.13, "at 26° from c": 2.17}, "birefringence_at_long_wavelengths": 0.121, "birefringence_at_589_nm": 0.16, "abbe_number": 12, "onset_of_direct_absorption_at_1_per_μm_eV": 3.32, "onset_above_band_gap_eV": 0.04, "onset_of_direct_absorption_at_10_per_μm_eV": 3.55, "direct_absorption_at_589_nm_per_μm": 0, "efficiency_of_an_ideal_solar_cell_0.5_μm_thick_by_direct_absorption_percent": 2.1}, "ground_state": {"method": "r²SCAN", "program": "dft", "energy_above_hull_meV_per_atom": 102, "magnetic_order": "none"}, "notes_on_the_results": {"notes": ["Every transition is moved up by 0.68 eV, which without the coupling would make the least direct gap 3.61 eV, as in HSE06. The coupling narrows r²SCAN's least direct gap by 0.31 eV, to 2.62 eV, which the shift makes 3.29 eV. It narrows r²SCAN's band gap by 0.26 eV, and the same change turns the 3.54 eV in HSE06 into 3.28 eV.", "Some polarisation reaches 1 per μm at 3.29 eV, and at 3.42 eV all of them do, a spread of 0.13 eV. The first polarisation lies at 15° from c and the last along b, 90° apart.", "Up to 10 eV, the mean ε₂, smoothed by 0.1 eV, has 6 peaks, of which the lowest in energy and the most prominent are 4.1 at 3.8 eV, 4.0 at 4.7 eV, 3.4 at 6.3 eV and 3.3 at 7.3 eV.", "Without the coupling, by the same functional and shift, absorption would reach 1 per μm at 3.64 eV, which is 0.10 eV above its band gap of 3.54 eV; the spread between polarisations would be 0.34 eV; the index at 589 nm would be 2.08; the Abbe number would be 14.1; a film's efficiency would be 0.7%."]}, "run_times": {"this_property": ["r²SCAN single point, 2 runs (12 atoms): 6 s (50 k-points) and 18 s (243 k-points) on 4 vCPUs (Intel Xeon).", "HSE06 single point with band energies (12 atoms, 50 k-points, bands at 8 k-points): 29 s on 16 vCPUs (Intel Xeon).", "r²SCAN+SOC single point with band energies (12 atoms, 50 k-points, with a search for the band edges over many further k-points): 10 s on 16 vCPUs (Intel Xeon).", "r²SCAN+SOC single point with independent-particle optics (12 atoms, 108 k-points, 2,916-point k-mesh for the optics, 168 bands): 9.3 min on 16 vCPUs (Intel Xeon).", "r²SCAN single point with independent-particle optics (12 atoms, 108 k-points, 2,916-point k-mesh for the optics, 84 bands): 1.8 min on 16 vCPUs (Intel Xeon).", "r²SCAN single point with independent-particle optics (12 atoms, 96 k-points, 24-point k-mesh for the optics, 84 bands, k·p interpolation between the k-points): 43 s on 4 vCPUs (Intel Xeon).", "Together these used 3.2 vCPU-hours."]}}